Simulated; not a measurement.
{"formula": "C6H12F6O8S4Sr", "space_group": "C2/c", "property": "band gap under pressure", "method": {"name": "r²SCAN+rVV10, from cells of slightly less and more volume with the shape and atoms relaxed, at 0 K", "program": "dft", "known_error": "In our tests of r²SCAN on nine mostly stiff crystals without moments, the gap's dE/d ln V was on average 1.0 eV from the measured one and its dE/dP 7 meV per GPa, though a soft crystal's error per GPa can be many times that."}, "notes": ["Its molecules, chains or layers are only weakly bound to one another, so the modulus, and any slope per GPa, is rough.", "The remaining notes are on the crystal's structure and ground state.", "The gap in r²SCAN+rVV10 is typically 20 to 30% too narrow, by our tests."], "caution": "Some of these results are doubtful; see the notes after them.", "values": {"gap_slope_with_pressure_meV_per_GPa": 24.5, "gap_slope_with_log_volume_eV": -0.36, "least_direct_gap_slope_with_log_volume_eV": -0.36, "hydrostatic_bulk_modulus_GPa": 14.8}, "structure": {"cell": {"a": 19.168, "b": 11.027, "c": 8.392, "beta": 112.03}, "sites": [["Sr", "4e", 0, 0.0114, 0.25], ["H", "8f", 0.092, 0.3111, 0.6635], ["H", "8f", 0.1077, 0.2889, 0.4676], ["H", "8f", 0.1816, 0.1163, 0.4138], ["H", "8f", 0.1843, 0.3338, 0.6628], ["H", "8f", 0.2243, 0.0026, 0.0664], ["H", "8f", 0.2379, 0.3521, 0.3957], ["C", "8f", 0.1036, 0.388, 0.0491], ["C", "8f", 0.1321, 0.2825, 0.6075], ["C", "8f", 0.2111, 0.0937, 0.549], ["O", "8f", 0.063, 0.1999, 0.1807], ["O", "8f", 0.073, 0.1781, 0.8995], ["O", "8f", 0.0795, 0.059, 0.5741], ["O", "8f", 0.187, 0.1956, 0.1605], ["S", "8f", 0.1075, 0.2213, 0.0756], ["S", "8f", 0.1534, 0.1274, 0.6678], ["F", "8f", 0.0385, 0.4229, 0.9293], ["F", "8f", 0.1113, 0.4422, 0.1975], ["F", "8f", 0.1595, 0.4259, 1.0025]], "relaxed_in": "r²SCAN+rVV10", "starting_structure": "a measured one from the Crystallography Open Database"}, "ground_state": {"method": "r²SCAN+rVV10", "program": "dft", "energy_above_hull_meV_per_atom": 265, "band_gap_eV": 5.75, "magnetic_order": "none"}, "notes_on_the_results": {"notes": ["With 2% less and more volume (steps of 0.02 in ln V), and the shape and atoms relaxed, the pressure changes by +0.33 and −0.26 GPa, which is a bulk modulus of 14.8 GPa. Each 1% of volume changes a by 0.45%, b by 0.34% and c by 0.20%, and the angles too.", "The r²SCAN+rVV10 gap changes by +8 meV when squeezed and by −7 meV when stretched, so dE/d ln V is −0.36 eV and dE/dP is 24.5 meV per GPa.", "The gap stays direct, so the least direct gap has nearly the same slope.", "A slope of under 1 eV in the volume is within the method's error, so even its sign is unsure.", "The remaining notes are on the crystal's structure and ground state.", "The crystal's relaxation moved far from the starting structure.", "Its volume ends 8% smaller than in the measured structure from which it began. The calculation leaves out thermal and zero-point expansion."]}, "run_times": {"this_property": ["r²SCAN+rVV10 relaxation in a fixed cell, 9 runs (74 atoms, 60 k-points): from 31 s (1 step) to 4.0 min (9 steps) on 16 vCPUs, summing to 16 min.", "r²SCAN+rVV10 single point with band energies, 3 runs (74 atoms, bands at 27 k-points): from 26 s (12 k-points) to 32 s (16 k-points) on 16 vCPUs (Intel Xeon), summing to 89 s.", "Together these used 4.7 vCPU-hours."]}}